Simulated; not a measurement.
{"formula": "La5Sn2NTe", "space_group": "P4/mmm", "property": "magnetic moments under pressure", "method": {"name": "r²SCAN+rVV10, from cells of slightly less and more volume with the shape and atoms relaxed, at 0 K", "program": "dft", "known_error": "In our tests of r²SCAN on three strongly magnetic metals, the net moment's fall with pressure was within 12% of the measured one in two of them, but three times too small in YFe₂, and in 29 crystals whose d ln m/d ln V was 1 or more, another meta-GGA found no magnetic order in half, and typically differed by a factor of two in the rest."}, "notes": ["The values leave out spin–orbit coupling."], "caution": "The crystal's structure or ground state is in some doubt; see the notes after the results.", "structure": {"cell": {"a": 4.871, "c": 11.864}, "sites": [["La", "1a", 0, 0, 0], ["La", "2e", 0, 0.5, 0.5], ["La", "2h", 0.5, 0.5, 0.2636], ["Sn", "2g", 0, 0, 0.2875], ["N", "1d", 0.5, 0.5, 0.5], ["Te", "1c", 0.5, 0.5, 0]], "relaxed_in": "r²SCAN+rVV10", "starting_structure": "a calculated one from the Alexandria database"}, "values": {"log_moment_slope_with_log_volume": null, "hydrostatic_bulk_modulus_GPa": 61.8}, "ground_state": {"method": "r²SCAN+rVV10", "program": "dft", "energy_above_hull_meV_per_atom": 75, "magnetic_order": "ferromagnetic", "kind_of_order_is_decided_in_this_method": false}, "notes_on_the_results": {"notes": ["With 2% less and more volume (steps of 0.02 in ln V), and the shape and atoms relaxed, in the same magnetic order, the pressure changes by +1.29 and −1.19 GPa, which is a bulk modulus of 61.8 GPa. Each 1% of volume changes a by 0.33% and c by 0.34%.", "The moments are too weak for a slope, at 0.049 μB per atom. From the squeezed cell to the stretched one, the integral of the spin density's size is 0.048, 0.049 and 0.050 μB per atom.", "The remaining notes are on the crystal's structure and ground state.", "The magnetic order is undecided, since the lowest states are too close to rank with confidence. DFT often gives a metal weak moments that the real one lacks, so this one's may not be real."]}, "run_times": {"this_property": ["r²SCAN+rVV10 relaxation in a fixed cell, 7 runs (9 atoms, 294 k-points, spin-polarised): from 21 s (2 steps) to 36 s (3 steps) on 16 vCPUs, summing to 3.3 min."]}}